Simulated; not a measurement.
{"formula": "In4SnSe7", "space_group": "Pc", "property": "relaxed structure and formation energy", "method": {"name": "r²SCAN+rVV10", "program": "dft"}, "notes": ["A learned potential took the relaxation's first steps, and DFT finished it. No distortion of lower symmetry was looked for, except any that an order of spins or orbitals brings, so the crystal may be unstable against one.", "The values with spin–orbit coupling rest on a further run, with no atom moved. All the others leave it out.", "The hull is built from a list of measured and predicted phases of these elements, in the same method. Most of those were relaxed by a learned potential and then loosely by DFT, which in a few left the potential's cell as it was.", "A label such as In1 counts that element's sites, in the structure's order.", "The formation energy is relative to fcc In, grey Sn and trigonal Se.", "Our list of phases has no other structure of this formula, so none was compared.", "The gap in r²SCAN+rVV10 is typically 20 to 30% too narrow, by our tests."], "values": {"formation_energy_eV_per_atom": -0.619, "energy_above_hull_meV_per_atom": 22, "cohesive_energy_eV_per_atom": 3.37, "band_gap_eV": 1.73, "gap_is_direct": false, "least_direct_gap_eV": 1.83, "density_g_per_cm3": 5.05, "volume_Å3_per_atom": 31.01, "magnetic_order": "none", "formation_energy_with_spin_orbit_eV_per_atom": -0.617, "band_gap_with_spin_orbit_eV": 1.72, "least_direct_gap_with_spin_orbit_eV": 1.75, "dimensions_of_bonding": 3, "is_polar": true, "nearest_neighbours_Å": {"In–Se": 2.53, "Sn–Se": 2.77}, "neighbours": {"In1, In2, In3 and In4": "4 Se at 2.53 to 2.65 Å [InSe₄ tetrahedron, angles 100 to 121°]", "Sn": "4 Se at 2.77 to 3.17 Å [SnSe₄, all to one side, with angles of 79 to 163°]", "Se1, Se5 and Se7": "2 In at 2.57 to 2.63 Å and 1 Sn at 2.77 to 2.97 Å", "Se2 and Se4": "3 In at 2.59 to 2.65 Å", "Se3": "2 In at 2.53 Å (100° apart)", "Se6": "2 In at 2.56 and 2.57 Å (101° apart) and 1 Sn at 3.17 Å"}, "shortest_distances_of_other_pairs_Å": {"In–Sn": 3.78, "In–In": 3.88}, "lowest_mixture_of_other_formulas": [{"formula": "In2Se3", "space_group": "I4_1/amd", "share_of_atoms": 0.833, "formation_energy_eV_per_atom": -0.674, "structure_is_by_analogy": true}, {"formula": "SnSe", "space_group": "Pnma", "share_of_atoms": 0.167, "formation_energy_eV_per_atom": -0.478, "structure_is_from": "the Materials Project"}], "energy_above_that_mixture_meV_per_atom": 22}, "structure": {"cell": {"a": 8.013, "b": 7.093, "c": 13.794, "beta": 108.32}, "sites": [["In", "2a", 0, 0.0679, 0], ["In", "2a", 0.2579, 0.4186, 0.5131], ["In", "2a", 0.3891, 0.2565, 0.2511], ["In", "2a", 0.5117, 0.0804, 0.0055], ["Sn", "2a", 0.8663, 0.3442, 0.2062], ["Se", "2a", 0.1003, 0.0585, 0.2008], ["Se", "2a", 0.2118, 0.2504, 0.9211], ["Se", "2a", 0.383, 0.3975, 0.7055], ["Se", "2a", 0.5107, 0.2695, 0.4518], ["Se", "2a", 0.63, 0.0584, 0.205], ["Se", "2a", 0.738, 0.2944, 0.9653], ["Se", "2a", 0.9533, 0.2703, 0.4289]], "relaxed_in": "r²SCAN+rVV10", "before_relaxation": {"source": "a guess, made by putting other elements into another crystal's structure, and relaxing or resizing it with learned potentials", "space_group": "Pc", "cell": {"a": 8.063, "b": 7.171, "c": 13.885, "beta": 107.04}, "sites": [["In", "2a", 0, 0.0667, 0], ["In", "2a", 0.255, 0.4216, 0.5112], ["In", "2a", 0.3808, 0.2561, 0.2473], ["In", "2a", 0.5137, 0.0785, 0.0043], ["Sn", "2a", 0.8658, 0.3325, 0.2116], ["Se", "2a", 0.097, 0.0555, 0.1991], ["Se", "2a", 0.2168, 0.2469, 0.9238], ["Se", "2a", 0.3642, 0.401, 0.7015], ["Se", "2a", 0.5018, 0.268, 0.4464], ["Se", "2a", 0.6216, 0.057, 0.2021], ["Se", "2a", 0.7378, 0.285, 0.9596], ["Se", "2a", 0.9543, 0.2701, 0.4306]]}}, "notes_on_the_results": {"notes": ["Through its 4 Se, each In shares an edge with 0 to 1 Sn, and corners with 5 to 6 In (In–Se–In 100 to 106°) and 0 to 2 Sn. Through its 4 Se, Sn shares edges with 2 In, and corners with 4 In.", "No moments survive from a start with parallel spins.", "The band gap is indirect, from the zone-boundary point k = (0.5, 0, 0) to Γ. The least direct gap lies at Γ. Here k is in the reciprocal axes of the conventional cell."], "on_the_method": {"known_error": "On compounds with a large volume per atom in our tests, it missed measured formation enthalpies by 0.06 eV per atom and volumes by 1.7% on average. Its competing phases and elements may have used any of our builds. Put on one zero, their energies agreed within 0.13 meV per atom in nine of ten, but about one magnetic run in fifty ended in another state."}}, "run_times": {"relaxation_and_ground_state": ["The learned potential PET-MAD, first guess at the structure, which DFT may not use (24 atoms): 16 s on 4 vCPUs (AMD EPYC).", "r²SCAN+rVV10 single point, 2 runs (24 atoms): 19 s (12 k-points, spin-polarised) and 23 s (60 k-points) on 16 vCPUs (AMD EPYC).", "r²SCAN+rVV10 single point (24 atoms, 12 k-points): 29 s on 4 vCPUs (AMD EPYC).", "r²SCAN+rVV10 relaxation (24 atoms, 12 k-points, 8 steps): 27 s on 16 vCPUs (AMD EPYC).", "r²SCAN+rVV10 single point with band energies, 2 runs (24 atoms, 12 k-points): 18 s (bands at 10 k-points) and 57 s (bands at 60 k-points) on 16 vCPUs (AMD EPYC).", "r²SCAN+rVV10+SOC single point with band energies (24 atoms, 12 k-points, bands at 11 k-points): 60 s on 16 vCPUs (AMD EPYC).", "Together these used 57 vCPU-minutes."]}}